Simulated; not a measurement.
{"formula": "Ba2CaGa2O6", "space_group": "I4/mmm", "property": "band gap", "method": {"name": "HSE06, without phonons or spin–orbit coupling, but for the values that name the coupling", "program": "dft", "known_error": "In our tests on 31 oxides and halides of Zn, Cd, Ga, In, Ge, Sn or Sb, HSE06's gap was nearly always narrower than the measured one, by 0.55 eV on average."}, "notes": ["Coordinates of k are in the reciprocal axes of the conventional cell."], "values": {"band_gap_eV": 2.82, "gap_type": "indirect", "valence_top_at": "zone-boundary point k = (0.5, 0.5, 0)", "conduction_bottom_at": "Γ", "least_direct_gap_eV": 3.5, "least_direct_gap_at": "Γ", "band_gap_with_spin_orbit_eV": 2.82}, "structure": {"cell": {"a": 3.892, "c": 20.43}, "sites": [["Ba", "4e", 0, 0, 0.1782], ["Ca", "2a", 0, 0, 0], ["Ga", "4e", 0, 0, 0.4062], ["O", "4e", 0, 0, 0.3133], ["O", "8g", 0, 0.5, 0.0748]], "relaxed_in": "r²SCAN", "starting_structure": "a calculated one from the Open Quantum Materials Database"}, "ground_state": {"method": "r²SCAN", "program": "dft", "energy_above_hull_meV_per_atom": 65, "band_gap_eV": 1.79, "magnetic_order": "none"}, "notes_on_the_results": {"notes": ["Spin–orbit coupling doesn't change the gap in r²SCAN on this structure, and so is taken not to change HSE06's."]}, "run_times": {"this_property": ["HSE06 single point with band energies (11 atoms, 64 k-points, bands at 1 k-point): 12 s on 16 vCPUs (AMD EPYC).", "r²SCAN+SOC single point with band energies (11 atoms, 64 k-points, with a search for the band edges over many further k-points): 13 s on 16 vCPUs (AMD EPYC).", "Together these used 6.7 vCPU-minutes.", "Of these, the runs added for a study of the band edges with spin–orbit coupling (methods run: r²SCAN+SOC) used 3.5 vCPU-minutes.", "A calculation may also rest on runs that weren't added for it."]}}